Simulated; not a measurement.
{"formula": "Mg2MnWO6", "space_group": "R3", "property": "electronic permittivity and Born charges", "method": {"name": "HSE06 perturbation theory, with the ions held, on the structure from r²SCAN+U (U = 1.7 eV on Mn and 3 eV on W), in its magnetic order", "program": "dft", "known_error": "In our tests of HSE06 on 15 magnetic insulators, beside four in which it gave no value or didn't finish, the electronic permittivity was typically 6% from the measured one, and no crystal's mean error was much over 10%, except in two compounds of Eu, whose values were 20 and 51% too high."}, "notes": ["The indices and the reflectance, at normal incidence, hold well below the gap and above the vibrations, and the polarisability is by Clausius and Mossotti's relation. A single permittivity is a mean over directions, and the single index and the reflectance follow from the mean electronic permittivity. The principal indices are listed lowest first, and the birefringence is their spread.", "Tensors have x along a and y in the plane of a and b, and a Born tensor is that of the atom at its site's listed position, with a row for each direction of the field. An element's sites are numbered in the structure's order.", "The structure's stability wasn't tested in HSE06.", "The values leave out spin–orbit coupling.", "The remaining notes are on the crystal's structure and ground state.", "In our tests on oxides of divalent Mn or Ni, the gap in r²SCAN with a U was mostly too narrow, by up to 1.8 eV.", "With spin–orbit coupling a gap in r²SCAN+U is usually too narrow, so it needn't be nearer the real one than the gap without.", "r²SCAN+U can choose the wrong magnetic order, or give one to a crystal that really has none."], "values": {"electronic_permittivity": 4.25, "refractive_index": 2.06, "principal_refractive_indices": [2.054, 2.066, 2.066], "birefringence": 0.012, "reflectance_below_the_gap": 0.12, "electronic_polarisability_Å3_per_formula_unit": 13.5, "electronic_permittivity_tensor": [[4.27, 0, 0], [0, 4.27, 0], [0, 0, 4.22]], "born_charges_e": [{"site": "Mg1", "mean": 2.04, "tensor": [[2.37, 0.08, 0], [-0.08, 2.37, 0], [0, 0, 1.37]]}, {"site": "Mg2", "mean": 2.24, "tensor": [[2.02, -0.36, 0], [0.36, 2.02, 0], [0, 0, 2.68]]}, {"site": "Mn", "mean": 2.65, "tensor": [[2.63, 0.46, 0], [-0.46, 2.63, 0], [0, 0, 2.69]]}, {"site": "W", "mean": 6.97, "tensor": [[7.14, -0.53, 0], [0.53, 7.14, 0], [0, 0, 6.63]]}, {"site": "O1", "mean": -2.33, "tensor": [[-3.31, -0.22, 1.02], [-0.33, -1.55, 0.08], [1.31, 0.07, -2.11]]}, {"site": "O2", "mean": -2.31, "tensor": [[-2.03, 0.63, -0.76], [0.5, -2.55, 0.82], [-0.67, 0.6, -2.34]]}]}, "structure": {"cell": {"a": 5.182, "c": 14.025}, "sites": [["Mg", "3a", 0, 0, 0], ["Mg", "3a", 0, 0, 0.4999], ["Mn", "3a", 0, 0, 0.2167], ["W", "3a", 0, 0, 0.7035], ["O", "9b", 0.0035, 0.6424, 0.4338], ["O", "9b", 0.0077, 0.291, 0.6093]], "relaxed_in": "r²SCAN+U (U = 1.7 eV on Mn and 3 eV on W)", "starting_structure": "a calculated one from the Materials Project"}, "ground_state": {"method": "r²SCAN+U", "program": "dft", "energy_above_hull_meV_per_atom": 17, "magnetic_order": "antiferromagnetic"}, "run_times": {"this_property": ["HSE06 single point (20 atoms, 25 k-points, spin-polarised): 21 s on 16 vCPUs (Intel Xeon Platinum 8488C).", "HSE06 DFPT permittivity and Born charges with their ground state (20 atoms, 25 k-points, further k-points of its own for the field's response, spin-polarised): 2.8 min on 32 vCPUs (AMD EPYC).", "Together these used 96 vCPU-minutes."]}}